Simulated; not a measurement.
{"formula": "GaSe0.25S0.75", "space_group": "P6_3/mmc", "property": "random alloy", "of": {"alloy": "GaSe1-xSx", "x": 0.75}, "method": {"name": "r²SCAN+rVV10 on a special quasirandom cell of 96 atoms, at 0 K and without the entropy of mixing; the gap is HSE06's without spin–orbit coupling, self-consistent on one k-point, plus what a dense mesh adds in the end members, and with degenerate band edges averaged", "program": "The DFT code, and icet 4.0 for the arrangement", "known_error": "In our tests on 150 semiconductors to which it gave 1 to 4 eV, HSE06 missed the measured gap by 0.3 eV on average, and was up to about 1 eV too narrow in ionic ones; in 15 alloys, mostly of tetrahedral semiconductors, its bowing was 0.2 eV off on average."}, "notes": ["The distances are means over each shared site's 3 nearest atoms."], "values": {"band_gap_eV": 2.24, "band_gap_with_spin_orbit_eV": 2.23, "gap_type": "indirect", "valence_top_at": "Γ", "conduction_bottom_at": "M", "least_direct_gap_eV": 2.54, "gaps_to_the_conduction_edge_at_other_points_eV": {"K": 2.42}, "bowing_at_this_x_eV": -0.02, "end_members_gaps_in_this_structure_eV": {"GaSe": 1.88, "GaS": 2.33}, "mixing_energy_meV_per_atom": 3.6, "interaction_parameter_eV_per_shared_site": 0.039, "formation_energy_eV_per_atom": -0.746, "density_g_per_cm3": 4.21, "volume_Å3_per_atom": 22.39, "volume_above_vegards_law_percent": 0.3, "mean_nearest_neighbour_distances_Å": {"Ga–Se": 2.44, "Ga–S": 2.33}}, "structure": {"cell": {"a": 3.622, "c": 15.765}, "sites": [["Ga", "4f", "1/3", "2/3", 0.1728], [{"Se": 0.25, "S": 0.75}, "4f", "1/3", "2/3", 0.6034]], "relaxed_in": "r²SCAN+rVV10", "starting_structure": "one between the relaxed GaSe and GaS, both begun in the structure of GaSe, which is a measured one from the Crystallography Open Database"}, "ground_state": {"method": "r²SCAN+rVV10", "program": "dft", "energy_above_hull_meV_per_atom": 4}, "notes_on_the_results": {"notes": ["The bowing is of the gap from Γ to M, which is 1.96 eV in GaSe and 2.33 in GaS.", "The structure is the supercell's average, in GaSe's symmetry, and the atoms lie up to 0.14 Å from its sites. A learned potential took the relaxation's first steps, and DFT finished it.", "The formation energy is relative to α-Ga, orthorhombic S₈ and trigonal Se."]}, "run_times": {"this_property": ["r²SCAN+rVV10 single point (8 atoms, 72 k-points, spin-polarised): 16 s on 4 vCPUs (Intel Xeon Platinum 8259CL).", "r²SCAN+rVV10 relaxation, 2 runs (8 atoms): 11 s (72 k-points, 7 steps) and 13 s (300 k-points, 5 steps) on 4 vCPUs.", "r²SCAN+rVV10 single point with band energies, 2 runs (8 atoms, 72 k-points): 7 s (bands at 8 k-points) and 14 s (bands at 56 k-points) on 4 vCPUs (Intel Xeon).", "The learned potential PET-MAD, first guess at the structure, which DFT may not use (8 atoms): 9 s on 4 vCPUs (AMD EPYC).", "r²SCAN+rVV10 single point, 3 runs (8 atoms): from 9 s (98 k-points, spin-polarised) to 15 s (96 k-points) on 4 vCPUs (AMD EPYC), summing to 34 s.", "r²SCAN+rVV10 relaxation (8 atoms, 98 k-points, 7 steps): 11 s on 4 vCPUs (AMD EPYC).", "r²SCAN+rVV10 relaxation, 2 runs: 6 s (8 atoms, 363 k-points, 5 steps) and 2.2 min (96 atoms, 2×2×2 k-mesh, 8 steps) on 16 vCPUs (AMD EPYC).", "r²SCAN+rVV10 single point with band energies, 4 runs (8 atoms): from 4 s (98 k-points, bands at 8 k-points) to 9 s (98 k-points, bands at 53 k-points) on 4 vCPUs (AMD EPYC), summing to 25 s.", "r²SCAN+rVV10 single point with band energies (96 atoms, 1 k-point, bands at 4 k-points): 28 s on 16 vCPUs (AMD EPYC).", "The learned potential PET-MAD, relaxations of the shaken end members, with the choice of their supercell (96 atoms): 52 s on 4 vCPUs (AMD EPYC).", "HSE06 single point with band energies, 4 runs (8 atoms, bands at 3 k-points): from 17 s to 31 s (both of those: 98 k-points) on 16 vCPUs (AMD EPYC), summing to 90 s.", "icet and the learned potential PET-MAD, search for a special quasirandom structure, and its relaxation to start DFT from (96 atoms): 64 s on 4 vCPUs (AMD EPYC).", "r²SCAN+rVV10+SOC single point with band energies, 2 runs (8 atoms, 12 k-points, bands at 3 k-points): 5 to 8 s each on 4 vCPUs (AMD EPYC).", "HSE06 single point with unfolded bands (96 atoms, 1 k-point, bands at 3 k-points): 24 min on 32 vCPUs (AMD EPYC).", "Together these used 14 vCPU-hours.", "Its runs, timed or not, include those on its pure end members."]}}